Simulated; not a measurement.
{"material": "Ta on InGaAs₂(001)", "family": "semiconductors under one contact", "design": {"semiconductor": "InGaAs2", "face": "(001)", "contact": "Ta"}, "name": "Ta on InGaAs₂(001)", "semiconductor": "InGaAs2", "semiconductor_face": "(001)", "contact": "Ta", "contact_structure": "bcc", "contact_space_group": "Im-3m", "spin": "none, so any magnetic order is left out", "terminating_element": null, "segregated_element": null, "method": "Periodic cells of alternating semiconductor and contact, each with two interfaces and its own orientation of the contact, which takes the strain. The learned potential PET-MAD chose each cell's endings and arrangement. Our DFT code then relaxed all but the semiconductor's middle in r²SCAN (PAW, 480 eV). A barrier joins r²SCAN's Fermi level to the bulk's HSE06 band edges through the electrostatic potential in that middle, with spin–orbit coupling in the valence edge. It and the interface energy are means of the cell's two interfaces. The interface energy is against the bulk semiconductor and the strained contact, whose strain energy is the learned potential's, at the chemical potentials given, which are in the middle of any range that is left free, and against the pure element for any added atoms. That with no reservoir has each cell at the potentials that favour it least, of those that the two crystals allow with the difference between the two mixed elements held as given. A relaxation has settled once its forces are under 0.12 eV/Å and the next step promises under 0.03 eV, or once they are under 0.35 eV/Å and two steps have gained under 0.03 eV.", "check_against_measurements": {"summary": "The calculated electron barriers were compared with 84 published values, for cleanly laid metals and a few silicides on 16 semiconductors, and their difference between two semiconductors under one contact was 0.42 eV off (root mean square), or 0.38 eV without two partly finished cases. Diamond, SiC, GaN and ZnO were then set aside, as their barriers had been 0.6 to 1.2 eV off in separate checks of changing the contact, and on the other eleven it was 0.30 eV off, against 0.58 eV for predicting none, with barriers that were 0.16 eV too low on average, and nearly 0.4 eV on ZnS, ZnTe and CdTe. The difference between two contacts on one III–V crystal was worse than predicting none, and so was that between two nitrides or other such compounds on Si or Ge. On Ge, counting a later comparison, six of the seven contacts that were calculated under 0.35 eV measure 0.49 to 0.60. The ordered alloys, InAs, GaSb, AlSb, AlP, BP, BAs, BeTe, CdSe, the polar faces of CdS, compound contacts on any of these but Si and Ge, hole barriers, interface energies and the effect of changing the face are unchecked.", "properties": {"electron barrier": {"bar": "missed, with an error in a change of 0.42 eV, against a bar of 0.40 and 1.50 for predicting no change, once two partly finished cases are counted", "least_change_taken_as_resolved": "0.45 eV"}}, "failed": {"a barrier's change between two contacts on one III–V crystal": "an error in a change of 0.22 eV, against a bar of 0.40 and 0.17 for predicting no change", "a barrier's change between two nitrides or other such compounds on Si or Ge": "an error in a change of 0.36 eV, against a bar of 0.40 and 0.26 for predicting no change"}}, "notes": ["with one cell, the barrier is that of the arrangement found, and another search could give a different one", "arsenic's chemical potential is against its layers as r²SCAN relaxed them, which lie much further apart than in grey arsenic", "every interface is clean and at 0 K; the search lets the outer 3 to 4 Å of each crystal mix, which for a reactive metal can take up most or all of the contact, as that may be only 11 Å thick", "the search is short and can miss the lowest arrangement, and the barriers have no image lowering or band bending", "the k-mesh is shifted to leave out the zone's centre, so states at a band's very edge aren't sampled; a negative barrier means that the Fermi level lies in the band, and its size is rough", "VASP supplied the band edges' small steps from the k-mesh to the true extrema, and the spin–orbit shift", "the two mixed elements' chemical potentials differ as the energies of formation of InAs and GaAs do, or as nearly as the contact allows", "InGaAs₂ is an ordered crystal, which stands for the alloy with equal parts"], "caution": "Some of these results are doubtful; see the notes after them.", "electron_barrier_eV": -0.03, "hole_barrier_eV": 0.55, "hse06_band_gap_eV": 0.52, "interface_energy_J_per_m2": 0.17, "interface_energy_with_no_reservoir_J_per_m2": 0.44, "values_are": "means over the cells", "cells_without_a_result": 0, "barrier_standard_error_eV": 0.14, "barrier_standard_error_is": "from the 0.14 eV by which such a contact's cells usually scatter", "chemical_potentials_against_the_elements_eV": {"In": -0.36, "Ga": -0.49, "As": -0.36, "Ta": 0.0}, "cells": [{"contact_face": "(100)", "contact_strains_percent": [-0.6, -0.6], "area_angstrom2": 86.3, "formula": "As48Ga20In20Ta63", "electron_barrier_eV": -0.03, "hole_barrier_eV": 0.55, "interface_energy_J_per_m2": 0.17, "rough_electron_barriers_at_the_semiconductors_upper_and_lower_faces_from_the_field_in_its_middle_eV": [0.05, -0.1], "k_mesh": [4, 4, 1], "largest_force_eV_per_angstrom": 0.11, "relaxation_settled": true, "thickest_mixed_layer_angstrom": 0.7, "contact_atoms": 63, "contact_atoms_over_3.6_angstrom_from_the_semiconductors": 32, "structure_from_the_learned_potential": {"lattice_angstrom": [[4.154, 8.308, 0.0], [-8.308, 4.154, 0.0], [-3.316, 1.511, 38.307]], "species": ["Ta", "Ta", "Ta", "Ta", "Ta", "Ta", "Ta", "Ta", "As", "Ta", "Ta", "Ta", "Ta", "Ta", "Ta", "Ta", "As", "As", "As", "As", "As", "As", "In", "In", "In", "In", "In", "As", "As", "As", "As", "As", "Ga", "Ga", "Ga", "Ga", "Ga", "As", "As", "As", "As", "As", "In", "In", "In", "In", "In", "As", "As", "As", "As", "As", "Ga", "Ga", "Ga", "Ga", "Ga", "As", "As", "As", "As", "As", "In", "In", "In", "In", "In", "As", "As", "As", "As", "As", "Ga", "Ga", "Ga", "Ga", "Ga", "As", "As", "As", "As", "As", "In", "In", "In", "In", "In", "As", "As", "As", "As", "As", "Ga", "Ga", "Ga", "Ga", "Ga", "As", "As", "As", "As", "As", "As", "Ta", "Ta", "Ta", "Ta", "Ta", "Ta", "Ta", "Ta", "Ta", "Ta", "Ta", "Ta", "Ta", "Ta", "Ta", "Ta", "Ta", "Ta", "Ta", "Ta", "Ta", "Ta", "Ta", "Ta", "Ta", "Ta", "Ta", "Ta", "Ta", "Ta", "Ta", "Ta", "Ta", "Ta", "Ta", "Ta", "Ta", "Ta", "Ta", "Ta", "Ta", "Ta", "Ta", "Ta", "Ta", "Ta", "Ta", "Ta"], "cartesian_positions_angstrom": [[-1.652, 10.732, -15.056], [-6.921, 5.702, -15.052], [0.283, 4.576, -14.945], [-3.859, 6.623, -14.965], [-0.729, 7.652, -14.935], [-2.832, 3.522, -14.898], [-4.861, 9.803, -14.902], [2.439, 8.686, -14.863], [-3.567, 11.914, -13.852], [-5.993, 7.635, -13.324], [-2.774, 8.776, -13.279], [-0.742, 2.479, -13.292], [0.276, 9.73, -13.291], [1.31, 6.619, -13.128], [-1.808, 5.585, -13.128], [-5.157, 4.473, -13.156], [-3.95, 6.651, -12.254], [-4.873, 9.635, -12.207], [-2.958, 3.521, -12.084], [0.293, 4.467, -12.073], [-0.764, 7.735, -12.06], [2.388, 8.74, -12.023], [-2.051, 10.766, -10.816], [-6.243, 5.61, -10.563], [-2.048, 5.95, -10.147], [2.037, 6.462, -10.114], [-2.152, 2.046, -9.863], [-4.01, 10.493, -8.788], [0.162, 2.087, -8.709], [-4.262, 6.185, -8.73], [-0.265, 10.37, -8.676], [-0.02, 6.242, -8.52], [-4.176, 4.156, -7.293], [-4.14, 8.339, -7.414], [0.029, 0.005, -7.293], [0.073, 4.136, -7.23], [-0.053, 8.352, -7.218], [-6.228, 4.158, -5.91], [2.15, 4.156, -5.935], [2.082, 8.322, -5.941], [-2.068, 4.134, -5.949], [-2.134, 8.308, -5.926], [-2.077, 10.385, -4.323], [-6.231, 6.231, -4.323], [2.077, 6.231, -4.323], [-2.077, 2.077, -4.323], [-2.077, 6.231, -4.323], [-4.154, 2.077, -2.726], [-4.154, 6.231, -2.726], [-4.154, 10.385, -2.726], [0.0, 2.077, -2.726], [0.0, 6.231, -2.726], [-4.154, 4.154, -1.363], [-4.154, 8.308, -1.363], [0.0, 0.0, -1.363], [0.0, 4.154, -1.363], [0.0, 8.308, -1.363], [-6.231, 4.154, 0.0], [2.077, 4.154, 0.0], [2.077, 8.308, 0.0], [-2.077, 4.154, 0.0], [-2.077, 8.308, 0.0], [-2.077, 10.385, 1.597], [-6.231, 6.231, 1.597], [2.077, 6.231, 1.597], [-2.077, 2.077, 1.597], [-2.077, 6.231, 1.597], [-4.154, 2.077, 3.195], [-4.154, 6.231, 3.195], [-4.154, 10.385, 3.195], [0.0, 2.077, 3.195], [0.0, 6.231, 3.195], [-4.154, 4.154, 4.557], [-4.154, 8.308, 4.557], [0.0, 0.0, 4.557], [0.0, 4.154, 4.557], [0.0, 8.308, 4.557], [-6.253, 4.203, 5.924], [2.068, 4.243, 5.947], [2.088, 8.316, 5.951], [-2.044, 4.114, 5.94], [-2.083, 8.243, 5.885], [-2.195, 10.345, 7.38], [-1.858, 6.19, 7.508], [-6.287, 6.327, 7.514], [-2.018, 2.065, 7.593], [2.01, 6.303, 7.63], [-4.086, 6.107, 8.95], [-4.272, 2.138, 8.97], [0.036, 1.789, 9.231], [-4.106, 10.317, 9.213], [0.025, 6.098, 9.346], [-5.091, 4.164, 10.09], [-0.118, 8.363, 10.186], [-3.955, 8.121, 10.272], [-7.56, 3.923, 10.652], [0.021, 2.107, 11.704], [-1.977, 8.255, 12.036], [1.327, 9.216, 12.187], [-0.917, 5.044, 12.248], [-5.218, 7.102, 12.24], [2.275, 6.094, 12.275], [-4.01, 3.954, 12.308], [-6.226, 4.931, 13.244], [0.153, 7.137, 13.333], [-3.003, 6.106, 13.333], [3.377, 8.144, 13.344], [-4.003, 9.205, 13.407], [-1.945, 2.989, 13.44], [1.137, 4.063, 13.443], [-0.897, 10.195, 13.442], [0.15, 1.916, 14.991], [-5.076, 7.102, 15.022], [1.19, 9.177, 15.028], [-2.958, 11.236, 15.024], [-1.943, 8.144, 15.036], [-4.054, 4.02, 15.059], [2.222, 6.09, 15.076], [-0.932, 5.084, 15.083], [-4.017, 9.178, 16.691], [-3.006, 6.089, 16.676], [0.137, 7.134, 16.686], [1.168, 3.994, 16.682], [-6.112, 5.035, 16.673], [-0.893, 10.218, 16.68], [-1.945, 2.958, 16.685], [3.266, 8.159, 16.68], [2.214, 6.075, 18.363], [-5.068, 7.111, 18.35], [-1.945, 8.152, 18.362], [-0.912, 5.056, 18.363], [0.14, 1.922, 18.355], [-2.972, 11.258, 18.378], [-4.029, 4.006, 18.357], [1.179, 9.193, 18.363], [0.131, 7.126, 20.04], [1.172, 4.0, 20.036], [-4.021, 9.167, 20.042], [-3.007, 6.094, 20.045], [-1.943, 2.982, 20.019], [3.271, 8.142, 20.028], [-6.094, 5.036, 20.037], [-0.901, 10.225, 20.033], [-1.935, 8.163, 21.765], [-0.912, 5.089, 21.69], [2.199, 6.069, 21.711], [-5.092, 7.102, 21.737], [-4.058, 3.996, 21.732], [1.188, 9.202, 21.657], [0.136, 1.918, 21.684], [-2.935, 11.227, 21.709]]}, "structure_relaxed_in_r2scan": {"lattice_angstrom": [[4.154, 8.308, 0.0], [-8.308, 4.154, 0.0], [-3.308, 1.519, 38.254]], "species": ["Ta", "Ta", "Ta", "Ta", "Ta", "Ta", "Ta", "Ta", "As", "Ta", "Ta", "Ta", "Ta", "Ta", "Ta", "Ta", "As", "As", "As", "As", "As", "As", "In", "In", "In", "In", "In", "As", "As", "As", "As", "As", "Ga", "Ga", "Ga", "Ga", "Ga", "As", "As", "As", "As", "As", "In", "In", "In", "In", "In", "As", "As", "As", "As", "As", "Ga", "Ga", "Ga", "Ga", "Ga", "As", "As", "As", "As", "As", "In", "In", "In", "In", "In", "As", "As", "As", "As", "As", "Ga", "Ga", "Ga", "Ga", "Ga", "As", "As", "As", "As", "As", "In", "In", "In", "In", "In", "As", "As", "As", "As", "As", "Ga", "Ga", "Ga", "Ga", "Ga", "As", "As", "As", "As", "As", "As", "Ta", "Ta", "Ta", "Ta", "Ta", "Ta", "Ta", "Ta", "Ta", "Ta", "Ta", "Ta", "Ta", "Ta", "Ta", "Ta", "Ta", "Ta", "Ta", "Ta", "Ta", "Ta", "Ta", "Ta", "Ta", "Ta", "Ta", "Ta", "Ta", "Ta", "Ta", "Ta", "Ta", "Ta", "Ta", "Ta", "Ta", "Ta", "Ta", "Ta", "Ta", "Ta", "Ta", "Ta", "Ta", "Ta", "Ta", "Ta"], "cartesian_positions_angstrom": [[-1.726, 10.735, -15.056], [-6.939, 5.682, -15.082], [0.274, 4.564, -14.923], [-3.89, 6.612, -14.952], [-0.742, 7.653, -14.91], [-2.844, 3.501, -14.897], [-4.88, 9.787, -14.898], [2.381, 8.7, -14.884], [-3.643, 11.936, -13.853], [-6.018, 7.588, -13.362], [-2.809, 8.71, -13.318], [-0.747, 2.444, -13.315], [0.213, 9.748, -13.304], [1.276, 6.592, -13.178], [-1.837, 5.564, -13.118], [-5.172, 4.442, -13.155], [-3.987, 6.619, -12.197], [-4.911, 9.566, -12.163], [-2.982, 3.502, -12.037], [0.279, 4.444, -12.023], [-0.777, 7.718, -12.006], [2.332, 8.737, -12.002], [-2.055, 10.785, -10.832], [-6.26, 5.583, -10.545], [-2.0, 5.862, -10.136], [2.054, 6.538, -10.088], [-2.177, 2.042, -9.853], [-3.982, 10.48, -8.771], [0.151, 2.099, -8.699], [-4.242, 6.181, -8.725], [-0.294, 10.377, -8.652], [0.008, 6.248, -8.489], [-4.17, 4.163, -7.288], [-4.133, 8.326, -7.418], [0.037, 0.012, -7.298], [0.091, 4.129, -7.222], [-0.047, 8.367, -7.211], [-6.226, 4.162, -5.898], [2.163, 4.156, -5.923], [2.09, 8.321, -5.936], [-2.058, 4.14, -5.942], [-2.131, 8.307, -5.918], [-2.077, 10.385, -4.323], [-6.231, 6.231, -4.323], [2.077, 6.231, -4.323], [-2.077, 2.077, -4.323], [-2.077, 6.231, -4.323], [-4.154, 2.077, -2.726], [-4.154, 6.231, -2.726], [-4.154, 10.385, -2.726], [0.0, 2.077, -2.726], [0.0, 6.231, -2.726], [-4.154, 4.154, -1.363], [-4.154, 8.308, -1.363], [0.0, 0.0, -1.363], [0.0, 4.154, -1.363], [0.0, 8.308, -1.363], [-6.231, 4.154, 0.0], [2.077, 4.154, 0.0], [2.077, 8.308, 0.0], [-2.077, 4.154, 0.0], [-2.077, 8.308, 0.0], [-2.077, 10.385, 1.597], [-6.231, 6.231, 1.597], [2.077, 6.231, 1.597], [-2.077, 2.077, 1.597], [-2.077, 6.231, 1.597], [-4.154, 2.077, 3.195], [-4.154, 6.231, 3.195], [-4.154, 10.385, 3.195], [0.0, 2.077, 3.195], [0.0, 6.231, 3.195], [-4.154, 4.154, 4.557], [-4.154, 8.308, 4.557], [0.0, 0.0, 4.557], [0.0, 4.154, 4.557], [0.0, 8.308, 4.557], [-6.256, 4.214, 5.934], [2.069, 4.237, 5.93], [2.093, 8.332, 5.939], [-2.044, 4.109, 5.934], [-2.083, 8.238, 5.869], [-2.217, 10.333, 7.373], [-1.837, 6.192, 7.501], [-6.31, 6.344, 7.552], [-1.977, 2.065, 7.616], [2.016, 6.302, 7.604], [-4.068, 6.104, 8.922], [-4.266, 2.105, 8.912], [0.034, 1.971, 9.331], [-4.129, 10.332, 9.205], [0.048, 6.094, 9.327], [-5.085, 4.13, 10.035], [-0.087, 8.364, 10.18], [-3.99, 8.116, 10.264], [-7.538, 4.027, 10.551], [0.079, 2.019, 11.916], [-1.987, 8.275, 12.03], [1.287, 9.209, 12.163], [-0.921, 5.038, 12.178], [-5.197, 7.104, 12.203], [2.274, 6.107, 12.167], [-4.026, 3.961, 12.227], [-6.167, 4.956, 13.316], [0.133, 7.12, 13.359], [-2.998, 6.106, 13.342], [3.346, 8.124, 13.35], [-4.006, 9.254, 13.435], [-1.966, 2.986, 13.402], [1.157, 4.075, 13.42], [-0.947, 10.238, 13.456], [0.133, 1.939, 14.966], [-5.09, 7.117, 15.024], [1.187, 9.19, 15.029], [-2.986, 11.28, 15.037], [-1.956, 8.154, 15.014], [-4.039, 4.015, 15.053], [2.208, 6.095, 15.057], [-0.924, 5.047, 15.054], [-4.032, 9.19, 16.661], [-3.013, 6.087, 16.66], [0.133, 7.128, 16.66], [1.164, 4.012, 16.667], [-6.111, 5.056, 16.665], [-0.908, 10.229, 16.664], [-1.957, 2.963, 16.675], [3.245, 8.174, 16.664], [2.21, 6.076, 18.356], [-5.068, 7.123, 18.344], [-1.961, 8.162, 18.367], [-0.924, 5.056, 18.345], [0.131, 1.932, 18.333], [-2.993, 11.257, 18.372], [-4.04, 4.015, 18.346], [1.156, 9.196, 18.345], [0.112, 7.126, 19.994], [1.159, 3.996, 19.992], [-4.038, 9.172, 20.025], [-3.011, 6.092, 20.009], [-1.956, 2.993, 19.967], [3.255, 8.133, 19.972], [-6.106, 5.039, 19.99], [-0.922, 10.233, 19.99], [-1.956, 8.166, 21.714], [-0.923, 5.085, 21.623], [2.195, 6.051, 21.657], [-5.095, 7.103, 21.688], [-4.072, 4.017, 21.673], [1.152, 9.203, 21.589], [0.146, 1.919, 21.625], [-2.973, 11.241, 21.651]]}}], "notes_on_the_results": {"notes": ["in cell 1 the two interfaces together are rich in the semiconductor's anions, as the search could choose among a face's endings and add atoms; a real contact with fewer to draw on could have another barrier", "at electron barriers under 0.17 eV the Fermi level is inside r²SCAN's own conduction band, whose electrons may hold the barrier up", "the search could add or remove atoms at the chemical potentials given, as if from a reservoir, and the interface energy includes what that gained; had the two crystals been their only source, with pure elements left over or the alloy's proportions shifted, the same cells would give 0.44 J/m², or less if those elements reacted in turn", "along (001) this ordered alloy is a stack of pure planes, and the search tried only three of each face's four endings, so which parent compound's layer meets the contact, and a surplus of up to a plane, may come from that limit or from only a slight preference", "the calculated gap is 0.2 to 0.4 eV narrower than the measured one"]}, "run_times": ["structure search with the learned potential PET-MAD, 4 runs (86 to 157 atoms): 394 to 775 s each on 16 vCPUs (AMD EPYC).", "r²SCAN relaxation in our DFT code (151 atoms): 456 s on 16 vCPUs (Intel Xeon).", "r²SCAN single point in our DFT code (151 atoms): 880 s on 60 vCPUs (AMD EPYC)."]}